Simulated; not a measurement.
{"formula": "YCo", "space_group": "Cmcm", "property": "magnetic moments under pressure", "method": {"name": "r²SCAN, from cells of slightly less and more volume with the shape and atoms relaxed, at 0 K", "program": "dft", "known_error": "In our tests of r²SCAN on three strongly magnetic metals, the net moment's fall with pressure was within 12% of the measured one in two of them, but three times too small in YFe₂, and in 29 crystals whose d ln m/d ln V was 1 or more, another meta-GGA found no magnetic order in half, and typically differed by a factor of two in the rest."}, "notes": ["The remaining notes are on the crystal's structure and ground state.", "A real form can lie above another if it is made at high pressure or temperature. DFT can also misrank two forms, as r²SCAN puts rutile above anatase, and hcp Co above bcc.", "r²SCAN puts the magnetic metals Cr, Fe and Co too low in energy beside many of their compounds, so one that has been made can seem unstable, most of all where that element is among its competing phases.", "r²SCAN can give a metal moments that are too large, or that the real one lacks, and can choose the wrong order."], "caution": "The crystal's structure or ground state is in some doubt; see the notes after the results.", "structure": {"cell": {"a": 4.108, "b": 10.452, "c": 3.894}, "sites": [["Y", "4c", 0, 0.1431, 0.25], ["Co", "4c", 0, 0.447, 0.25]], "relaxed_in": "r²SCAN", "starting_structure": "a calculated one from the Materials Project"}, "values": {"log_moment_slope_with_log_volume": 1.14, "hydrostatic_bulk_modulus_GPa": 67.8}, "ground_state": {"method": "r²SCAN", "program": "dft", "energy_above_hull_meV_per_atom": 17, "magnetic_order": "antiferromagnetic"}, "notes_on_the_results": {"notes": ["With 2% less and more volume (steps of 0.02 in ln V), and the shape and atoms relaxed, in the same magnetic order, the pressure changes by +1.42 and −1.29 GPa, which is a bulk modulus of 67.8 GPa. Each 1% of volume changes a by 0.19%, b by 0.60% and c by 0.21%.", "The integral of the spin density's size, which is 1.07 μB per atom, changes by −2.36% when squeezed and by +2.19% when stretched, so d ln m/d ln V is 1.14.", "The remaining notes are on the crystal's structure and ground state.", "The crystal lies 17 meV per atom above another structure of this formula, one from the Materials Project in space group R-3m.", "In its magnetic order, a distortion strains the crystal by up to 0.6%, which is averaged out in the structure that is given."]}, "run_times": {"this_property": ["r²SCAN relaxation in a fixed cell, 7 runs (8 atoms, 560 k-points, spin-polarised): from 15 s (2 steps) to 36 s (4 steps) on 16 vCPUs (AMD EPYC), summing to 2.9 min."]}}